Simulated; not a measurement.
{"formula": "Sc2Mg2Cu2AuZn", "space_group": "P-4m2", "property": "pair of antisites", "of": {"defect": "Cu and Zn on each other's sites", "charge": 0}, "method": {"name": "r²SCAN supercell, relaxed in a fixed cell", "program": "dft", "known_error": "It wasn't checked against measurement; in our tests larger cells changed it by up to 0.52 eV, and may change it by more where the two atoms aren't neighbours or leave their sites."}, "notes": ["An element's sites are numbered in the order in which the structure lists them.", "The values leave out spin–orbit coupling."], "values": {"energy_to_exchange_two_nearby_atoms_eV": -0.01}, "structure": {"cell": {"a": 4.575, "c": 6.485}, "sites": [["Sc", "2g", 0, 0.5, 0.2514], ["Mg", "2g", 0, 0.5, 0.7481], ["Cu", "1a", 0, 0, 0], ["Cu", "1c", 0.5, 0.5, 0.5], ["Au", "1b", 0.5, 0.5, 0], ["Zn", "1d", 0, 0, 0.5]], "relaxed_in": "r²SCAN", "starting_structure": "a calculated one from the Open Quantum Materials Database"}, "ground_state": {"method": "r²SCAN", "program": "dft", "energy_above_hull_meV_per_atom": 37, "magnetic_order": "none"}, "notes_on_the_results": {"notes": ["Two nearby atoms of unlike elements, from among Au, Cu, Mg, Sc and Zn, were exchanged in a supercell of 64 atoms that repeats every 11.2 Å, and all atoms were relaxed in the fixed cell.", "The cheapest pair is Cu1–Zn (3.24 Å), whose exchange takes −0.01 eV. Since that is below zero, the crystal is lower with some atoms exchanged than in this order.", "The mean distance to the atoms that were nearest to each site goes from 2.81 to 2.83 Å with Zn on Cu1's site (4 Sc and 4 Mg) and from 2.80 to 2.77 Å with Cu on Zn's site (4 Sc and 4 Mg).", "A learned potential (PET-OMat) gave DFT its first guesses, and found no other low minimum by pushing the atoms around this pair, leaving aside any in which it goes back. Also relaxed: Au–Zn (4.58 Å), 0.02 eV higher; Cu2–Zn (3.24 Å), 0.03 eV higher; Au–Cu2 (3.24 Å), 0.04 eV higher; Au–Cu1 (3.24 Å), 0.12 eV higher; Mg–Sc (3.26 Å), 0.63 eV higher; Mg–Sc (3.24 Å), 0.64 eV higher; Mg–Sc (3.22 Å), 0.68 eV higher; Cu1–Mg (2.81 Å), 0.83 eV higher; Mg–Zn (2.80 Å), 0.96 eV higher; Cu2–Mg (2.80 Å), 1.05 eV higher. Part of that comparison is only on the relaxation's coarser k-points. Further pairs were relaxed only with that potential, which puts Au–Mg (2.81 Å), Cu1–Sc (2.81 Å), Sc–Zn (2.80 Å) and 2 more higher, though it can misrank them."]}, "run_times": {"this_property": ["The learned potential PET-OMat, relaxations of a supercell with an antisite pair (64 atoms, 16 defect positions): 35 s on 16 vCPUs (AMD EPYC).", "r²SCAN relaxation in a fixed cell, 12 runs (64 atoms, 3×3×3 k-mesh): from 31 s (3 steps) to 4.0 min (5 steps) on 16 vCPUs, summing to 22 min.", "r²SCAN single point, 27 runs (64 atoms): from 78 s to 8.5 min (both of those: 3×3×3 k-mesh, spin-polarised) on 16 vCPUs, summing to 96 min.", "r²SCAN single point, 2 runs (8 atoms): 18 s (216 k-points) and 33 s (1,000 k-points) on 4 vCPUs (Intel Xeon).", "Together these used 32 vCPU-hours.", "Its runs, timed or not, include those on the perfect crystal."]}}